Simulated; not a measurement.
{"formula": "LaYCu2Si2", "space_group": "P-3m1", "property": "relaxed structure and formation energy", "method": {"name": "r²SCAN", "program": "dft", "known_error": "On alloys and other crystals with few anions or none in our tests, it missed measured formation enthalpies by 0.05 eV per atom and volumes by 1.5% on average. Its competing phases and elements may have used any of our builds. Put on one zero, their energies agreed within 0.13 meV per atom in nine of ten, but about one magnetic run in fifty ended in another state."}, "notes": ["A learned potential took the relaxation's first steps, and DFT finished it. No distortion of lower symmetry was looked for, except any that an order of spins or orbitals brings, so the crystal may be unstable against one.", "The hull is built from a list of measured and predicted phases of these elements, in the same method. Most of those were relaxed by a learned potential and then loosely by DFT, which in a few left the potential's cell as it was.", "In our tests the cohesive energies of 22 transition metals missed by 0.4 eV per atom on average, and a compound carries its elements' errors in proportion.", "The states at the Fermi level are averaged over about 0.1 eV.", "The formation energy is relative to double hcp La, hcp Y (ferromagnetic in r²SCAN, unlike the real metal; the moments lower that metal by about 40 meV per Y atom), fcc Cu and diamond Si.", "Our list of phases has no other structure of this formula, so none was compared."], "structure": {"cell": {"a": 4.162, "c": 7.991}, "sites": [["La", "1a", 0, 0, 0], ["Y", "1b", 0, 0, 0.5], ["Cu", "2d", "1/3", "2/3", 0.2705], ["Si", "2d", "1/3", "2/3", 0.7354]], "relaxed_in": "r²SCAN", "before_relaxation": {"source": "a calculated one from the Open Quantum Materials Database", "space_group": "P-3m1", "cell": {"a": 4.179, "c": 7.94}, "sites": [["La", "1a", 0, 0, 0], ["Y", "1b", 0, 0, 0.5], ["Cu", "2d", "1/3", "2/3", 0.265], ["Si", "2d", "1/3", "2/3", 0.7346]]}}, "values": {"formation_energy_eV_per_atom": -0.707, "energy_above_hull_meV_per_atom": 0, "cohesive_energy_eV_per_atom": 4.9, "band_gap_eV": 0.0, "states_at_fermi_level_per_eV_per_atom": 0.31, "unenhanced_sommerfeld_coefficient_mJ_per_K2_per_mol_of_atoms": 0.73, "density_g_per_cm3": 5.69, "volume_Å3_per_atom": 19.98, "magnetic_order": "none", "dimensions_of_bonding": 3, "is_polar": false, "nearest_neighbours_Å": {"Cu–Si": 2.4, "Y–Cu": 3.02, "La–Si": 3.2}, "neighbours": {"La": "6 Si at 3.20 Å and 6 Cu at 3.23 Å", "Y": "6 Cu at 3.02 Å and 6 Si at 3.05 Å", "Cu": "3 Si at 2.40 Å, 3 Y at 3.02 Å and 3 La at 3.23 Å", "Si": "3 Cu at 2.40 Å, 3 Y at 3.05 Å and 3 La at 3.20 Å"}, "shortest_distances_of_other_pairs_Å": {"La–Y": 4.0}, "lowest_mixture_of_other_formulas": [{"formula": "LaCuSi", "space_group": "P6_3/mmc", "share_of_atoms": 0.5, "formation_energy_eV_per_atom": -0.669, "structure_is_from": "the Materials Project"}, {"formula": "YCuSi", "space_group": "P6_3/mmc", "share_of_atoms": 0.5, "formation_energy_eV_per_atom": -0.736, "structure_is_from": "the Materials Project"}], "energy_above_that_mixture_meV_per_atom": -5}, "notes_on_the_results": {"notes": ["The relaxed crystal is itself among the listed phases, one from OQMD.", "No lower state came from starting with parallel spins."]}, "run_times": {"relaxation_and_ground_state": ["The learned potential PET-MAD, first guess at the structure, which DFT may not use (6 atoms): 14 s on 4 vCPUs (AMD EPYC).", "r²SCAN single point, 5 runs (6 atoms): from 8 s (108 k-points, spin-polarised) to 14 s (972 k-points) on 4 vCPUs (AMD EPYC), summing to 52 s.", "r²SCAN relaxation (6 atoms, 375 k-points, 6 steps): 17 s on 4 vCPUs (AMD EPYC).", "r²SCAN single point with band energies (6 atoms, 450 k-points, bands at 202 k-points): 20 s on 4 vCPUs (AMD EPYC).", "Together these used 6.9 vCPU-minutes."]}}